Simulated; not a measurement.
{"formula": "Sr2Pt3ZnGa4", "space_group": "P-4m2", "property": "Bader charges", "method": {"name": "r²SCAN, with Bader's analysis of the density", "program": "our DFT code", "known_error": "In our tests on over 100 crystals, our DFT code's and VASP's mean charges of an element differed by 0.01 e in the median, and by about 0.3 e at most, in perchlorates, where our DFT code's match a calculation with all the electrons."}, "notes": ["Sites are numbered by element in the order of the structure's list, and are given only where an element's atoms differ by 0.05 e or more.", "A Bader charge is not an oxidation state: in a salt it's usually smaller, and in an alloy it also counts how the atoms share the space.", "Our own script averages the atoms' charges, and gives any maximum of the density on a bond between two like atoms of a non-metal or metalloid to those atoms.", "Electrons between the atoms, as in an electride, count as an atom's unless the density has a maximum there.", "The values leave out spin–orbit coupling."], "structure": {"cell": {"a": 4.379, "c": 10.371}, "sites": [["Sr", "2g", 0, 0.5, 0.249], ["Pt", "1a", 0, 0, 0], ["Pt", "2g", 0, 0.5, 0.6273], ["Zn", "1b", 0.5, 0.5, 0], ["Ga", "1c", 0.5, 0.5, 0.5], ["Ga", "1d", 0, 0, 0.5], ["Ga", "2g", 0, 0.5, 0.8719]], "relaxed_in": "r²SCAN", "starting_structure": "a calculated one from the Alexandria database"}, "values": {"mean_charges_e": {"Sr": 1.43, "Pt": -1.36, "Zn": -0.04, "Ga": 0.32}, "charges_of_unlike_sites_e": {"Pt1": -1.22, "Pt2": -1.44, "Ga1": 0.49, "Ga2": 0.49, "Ga3": 0.15}, "mean_basin_volumes_Å3": {"Sr": 18.0, "Pt": 27.0, "Zn": 17.2, "Ga": 16.2}}, "ground_state": {"method": "r²SCAN", "program": "our DFT code", "energy_above_hull_meV_per_atom": 13, "magnetic_order": "none"}, "run_times": {"this_property": ["Our DFT code, r²SCAN single point with Bader charges (10 atoms, 432 k-points): 42 s on 4 vCPUs (AMD EPYC)."]}}